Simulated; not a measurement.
{"formula": "InPaBr6", "space_group": "C2/m", "property": "Bader charges", "method": {"name": "r²SCAN+rVV10, with Bader's analysis of the density", "program": "our DFT code", "known_error": "In our tests on over 100 crystals, our DFT code's and VASP's mean charges of an element differed by 0.01 e in the median, and by about 0.3 e at most, in perchlorates, where our DFT code's match a calculation with all the electrons."}, "notes": ["A Bader charge is not an oxidation state: in a salt it's usually smaller, and in an alloy it also counts how the atoms share the space.", "Our own script averages the atoms' charges, and gives any maximum of the density on a bond between two like atoms of a non-metal or metalloid to those atoms.", "The values leave out spin–orbit coupling.", "The remaining notes are on the crystal's structure and ground state.", "Few compounds of Pa have been made, so a missing competing phase is likelier than usual.", "Where empty 5f levels set the gap, that in r²SCAN+rVV10 can be far narrower than a hybrid functional's, and we haven't tested it against measurement.", "With spin–orbit coupling a gap in r²SCAN+rVV10 is usually too narrow, so it needn't be nearer the real one than the gap without."], "structure": {"cell": {"a": 7.71, "b": 11.207, "c": 7.012, "beta": 104.66}, "sites": [["In", "2a", 0, 0, 0], ["Pa", "2d", 0, 0.5, 0.5], ["Br", "4i", 0.2302, 0, 0.6812], ["Br", "8j", 0.1766, 0.331, 0.7532]], "relaxed_in": "r²SCAN+rVV10", "starting_structure": "a calculated one from the Alexandria database"}, "values": {"mean_charges_e": {"In": 0.8, "Pa": 2.42, "Br": -0.54}, "mean_basin_volumes_Å3": {"In": 31.1, "Pa": 19.0, "Br": 40.0}}, "ground_state": {"method": "r²SCAN+rVV10", "program": "our DFT code", "energy_above_hull_meV_per_atom": 32, "magnetic_order": "none"}, "run_times": {"this_property": ["Our DFT code, r²SCAN+rVV10 single point with Bader charges (8 atoms, 144 k-points): 72 s on 4 vCPUs (Intel Xeon)."]}}